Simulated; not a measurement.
{"formula": "BiB4O6(OH)3", "space_group": "P-1", "property": "lattice thermal conductivity", "of": {"temperature_K": 600}, "method": {"name": "the phonons' Boltzmann equation with three-phonon, four-phonon and isotope scattering, and wave-like tunnelling between branches, on forces from r²SCAN+rVV10", "program": "The DFT code, phono3py 4.13 and FourPhonon 1.3, with our own scripts for the force constants", "known_error": "In our tests near 300 K, some in PBEsol, crystals that were too anharmonic for this method or had imaginary modes came out at 0.3 to 4 times the measured value."}, "notes": ["The crystal is taken as perfectly ordered, and any mixing of its elements on one kind of site, as in a solid solution, would usually lower the conductivity, and greatly if their masses differ widely.", "Wavevectors q are in the reciprocal axes of the conventional cell.", "The vibrations are calculated without spin–orbit coupling, which can shift them with such heavy atoms.", "The remaining notes are on the crystal's structure and ground state.", "Without spin–orbit coupling, a wide gap in r²SCAN+rVV10 of an oxide of Bi is typically within about 10% of the measured edge of absorption.", "With spin–orbit coupling a gap in r²SCAN+rVV10 is usually too narrow, so it needn't be nearer the real one than the gap without."], "caution": "Some of these results are doubtful; see the notes after them.", "structure": {"cell": {"a": 4.272, "b": 8.506, "c": 10.426, "alpha": 113.29, "beta": 101.49, "gamma": 90.74}, "sites": [["Bi", "2i", 0.1663, 0.3275, 0.0448], ["H", "2i", 0.0519, 0.3569, 0.785], ["H", "2i", 0.0864, 0.9168, 0.3893], ["H", "2i", 0.4646, 0.5587, 0.3979], ["B", "2i", 0.0093, 0.1108, 0.2441], ["B", "2i", 0.114, 0.7862, 0.5122], ["B", "2i", 0.2508, 0.6231, 0.6543], ["B", "2i", 0.4546, 0.95, 0.1356], ["O", "2i", 0.0219, 0.103, 0.3848], ["O", "2i", 0.0854, 0.721, 0.751], ["O", "2i", 0.1199, 0.4395, 0.8852], ["O", "2i", 0.1365, 0.8039, 0.3905], ["O", "2i", 0.2223, 0.031, 0.8656], ["O", "2i", 0.2448, 0.6447, 0.5284], ["O", "2i", 0.3163, 0.7866, 0.0603], ["O", "2i", 0.3196, 0.093, 0.2086], ["O", "2i", 0.4192, 0.4985, 0.6776]], "relaxed_in": "r²SCAN+rVV10", "starting_structure": "a calculated one from the Open Quantum Materials Database"}, "values": {"conductivity_W_per_m_K": null}, "ground_state": {"method": "r²SCAN+rVV10", "program": "dft", "energy_above_hull_meV_per_atom": 15, "magnetic_order": "none"}, "notes_on_the_results": {"notes": ["The conductivity isn't settled, since the calculation gives its phonons a mean width of 11.6% of their frequencies, which is too wide for the method, whose limit is 8%. That width may be the method's error, since the crystal has stiff bonds, with phonons up to 3489 cm⁻¹, and where such bonds swing, as in a molecular ion, this method can overstate four-phonon scattering. Without four-phonon scattering, whose calculated rates are unsure once they are so high, the mean width would be 3.6%. The fitted force constants give no imaginary phonon.", "Much of the heat would pass by tunnelling between modes, which this method overestimates in a crystal of weakly bound layers, chains or molecules. The solution itself came to 1.42 W/(m K), as a mean over directions. That and the figures below may be far off, and count as no values. In our tests, crystals that were too anharmonic mostly came out at 0.4 to 0.9 times their measured conductivities, but CuI at 4 times. The force constants were fitted to the forces in 142 randomly displaced supercells, with Born charges found by perturbation theory with r²SCAN.", "By direction, the solution came to 1.91 W/(m K) along a, 1.24 along b and 1.14 along c, and its principal values are 0.99, 1.15 and 2.13. The lowest lies 24° from c. The lowest isn't settled, since much of it is tunnelling between modes, which this method overestimates across weakly bound layers or chains. The middle principal value, 1.15, may be too high, since 55% of it is tunnelling between modes, which this method overestimates across weakly bound chains or molecules.", "The heat capacity is 3.10 MJ/(m³ K). In displacements as large as classical thermal motion's, the cubic forces are 19% of the harmonic ones. The strongest bonds set that figure, which says little of a loosely held atom. Over all the modes, most of which carry little heat, the phonons' widths are on average 11.6% of their frequencies, and would be 3.6% without four-phonon scattering. Four-phonon collisions make 26% of the scattering of those that carry the heat.", "Half of the heat is carried by phonons below 48 cm⁻¹, and nine tenths below 562, in a spectrum that reaches 3489 and whose widest gap runs from 1550 to 3162. Half is carried by free paths of over 4.7 nm, in modes that hold 0.83% of the heat capacity. Half is carried by phonons that are faster than 2.3 km/s, and half by those that live longer than 2.4 ps. These medians follow whichever modes still carry the heat, so more scattering can raise them.", "By frequency, in steps of 100 cm⁻¹ from zero, the shares of the heat are 66, 5, 3, 2, 7, 9, 2, 0 and 1%, with 4% above 900. By branch, counted from the lowest at each wavevector, the first 6 carry 18, 20, 20, 4, 2 and 1%, and the other 96 together 35%.", "These are the 8 modes with the largest shares of the heat on this mesh of 135 wavevectors, each with its number of equivalent wavevectors, its frequency, speed and lifetime, and their joint share: branch 3 at q = (0, 1/5, 0), ×2, 39 cm⁻¹, 4.8 km/s, 7.8 ps, 7.6%; branch 3 at q = (1/9, 0, 0), ×2, 44 cm⁻¹, 4.2 km/s, 4.3 ps, 3.4%; branch 2 at q = (1/9, 0, 0), ×2, 27 cm⁻¹, 3.1 km/s, 6.8 ps, 3.0%; branch 2 at q = (0, 1/5, 0), ×2, 25 cm⁻¹, 2.8 km/s, 7.8 ps, 2.5%; branch 2 at q = (0, 0, 1/3), ×2, 29 cm⁻¹, 2.8 km/s, 5.5 ps, 2.3%; branch 2 at q = (0, 1/5, −1/3), ×2, 28 cm⁻¹, 2.3 km/s, 6.9 ps, 2.1%; branch 3 at q = (1/9, −1/5, 1/3), ×2, 47 cm⁻¹, 3.6 km/s, 3.8 ps, 2.0%; branch 1 at q = (0, 1/5, 0), ×2, 20 cm⁻¹, 2.2 km/s, 9.4 ps, 1.9%. The modes nearest Γ also stand for the longer waves that the mesh misses, so their shares, and those of the lowest frequencies, depend on the mesh. The four-phonon rates are sampled at random, so the lifetime and share of a mode that is scattered mostly that way can be far off.", "It would be 24% higher without four-phonon scattering, 1% higher with one isotope of each element, and the same by relaxation times, which treat every collision as resisting the flow. Tunnelling between modes gives 52% of it, or 0.74 W/(m K), which is left out of the shares of the heat above. Our own correction for the longest sound waves, which phono3py's mesh samples poorly, gives 8% of the conductivity. In grains of 100 nm, whose walls scatter every phonon, it is 1.36 W/(m K), or 96% as much. That includes 0.75 W/(m K) of tunnelling, which was calculated again with the walls' scattering added to the modes' widths. Of the heat in those grains, tunnelling aside, half is carried below 53 cm⁻¹ and nine tenths below 577, and the lowest three branches carry 54%. Tunnelling isn't calculated again for the mean values without four-phonon scattering and with one isotope of each element, but is held at 0.74 W/(m K).", "By the fitted force constants, the lowest optical mode at Γ is 55 cm⁻¹, moving the atoms mostly along a, with 77% of its kinetic energy on Bi and 19% on O; and the lowest mode of the waves that double the cell, at q = (0, 0, 1/2), is 31 cm⁻¹, with 66% of its kinetic energy on Bi and 27% on O. Under 40 cm⁻¹ the fit can be off by tens of cm⁻¹, and can hide a weak instability. A mode can be low because its atoms are heavy, so these shares needn't show which atom is held most loosely.", "At 600 K its phonons are strongly damped. Heat then also shifts their frequencies, which is left out, and can change the value by a third or more. The widths and the four-phonon share may be too high, and the conductivity too low, since the crystal has stiff bonds, with phonons up to 3489 cm⁻¹, and where such bonds swing, as in a molecular ion, this method can overstate four-phonon scattering. Hydrogen's zero-point motion is large, and its effect on the force constants is left out. In our test, r²SCAN gave LiH 1.5 times its measured conductivity, and NaH 3 times a pressed pellet's.", "A separate calculation of its harmonic spectrum, by frozen waves, found no imaginary mode at its own wavevectors."]}, "run_times": {"this_property": ["Drawing of randomly displaced supercells: 6 s on 4 vCPUs (AMD EPYC).", "r²SCAN+rVV10 single point, 146 runs: from 5 s (102 atoms, 4 k-points) to 50 s (170 atoms, 6 k-points) on 16 vCPUs, summing to 36 min.", "r²SCAN DFPT permittivity and Born charges with their ground state (34 atoms, 36 k-points, further k-points of its own for the field's response): 26 s on 16 vCPUs (Intel Xeon).", "phono3py and FourPhonon, phonon Boltzmann transport with three-phonon scattering and randomly sampled four-phonon processes, after a fit of force constants to given forces (34 atoms, 135 three-phonon q-points): 31 min on 32 vCPUs (AMD EPYC).", "Together these used 26 vCPU-hours."]}}